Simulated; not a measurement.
{"step": "Ti(CH3CH(CH3)O)(NH)* → Ti(NH)* + CH3CH(CH3)O*", "face": "TiN(100)", "about": "Part of a network of reactions for the thermal atomic layer deposition of TiN on itself. The slab was cut from the crystal at rev-vdW-DF2's lattice (a = 4.230 Å), and is 6.4 Å thick, with its lowest 50% of atoms held and N and Ti outermost. In rev-vdW-DF2 it had the lowest surface energy of 6 endings with the film's own formula, of 6 low-index faces that aren't polar, each in its smallest cell. In rev-vdW-DF2's tests of this slab with Cl, CO and an adatom, a finer k-mesh than the energies' moved an energy of adsorption by up to 0.03 eV (1.4%), a wider cell (where the site was the same) by 0.010 eV (0.5%), and more held layers by 0.12 eV (6.2%), where the percentages are of those energies' mean size. Its low work function can bring the program's warning of density in the vacuum, but 7.5 Å more vacuum moved the energies of NH₃, NH₂ and Br by under 0.001 eV (0.1% of their binding). Vibrations are taken on a rigid slab, so by the reduced mass the stretch of a bond to one of its N, other than H's, can be a quarter or more too low.", "method": "Plane-wave PAW DFT in our DFT code. rev-vdW-DF2 made the structures and vibrations, from starts that learned potentials proposed, and r²SCAN+rVV10, optB88-vdW and RPBE are single points on those structures. optB88-vdW is close kin to rev-vdW-DF2, so their agreement shows little, and RPBE has no dispersion, so it binds large fragments too weakly. A star marks what is adsorbed. Each fragment is alone in its cell on a clean face, where a film that grows is crowded and rough. Energies are electronic, with no zero-point energy unless they say so. The slab is Ti48N48, with its lowest 48 atoms held, in a cell of 1.07 nm² by 25 Å, with a dipole correction. Its k-mesh is 2×2 shifted for structures and 3×3 for energies, which are extrapolated from a Gaussian smearing of 0.2 eV. Each energy had a search for lower electronic states. rev-vdW-DF2's also tested for a magnet, and the other methods have spin only where it found one. Wavenumbers are with the slab held still, so by the reduced mass the stretch of a bond to one of its atoms is too low, by up to about half where that atom is much the lighter. Reactants and products are each at their lowest found, and apart, from runs that aren't among those timed here. Atoms count as bonded within 1.22 times the sum of their covalent radii plus 0.1 Å, and hollows of different stacking aren't told apart.", "search": "The learned potential PET-MAD began 18 scans and 40 guesses with the bonds half made, and refined the lowest, which it also tried at 24 other places. Another learned potential climbed from 32 copies of the lowest tops. DFT tried 2 of the lowest paths, and a lower one may exist. Moves between sites and conformers are taken to be faster than the step. One calculator jumped between all these structures, which is the likely cause of any warning on its trajectory's energy.", "known_errors": ["Against 15 barriers of small molecules on Ru, Rh, Ir and NiAl, derived from measurements (three are those of functionals that match molecular beams, one of them RPBE), the mean absolute error was 0.41 eV (46% of the mean size) in rev-vdW-DF2, 0.50 (55%) in r²SCAN+rVV10, 0.35 (39%) in optB88-vdW and 0.16 (18%) in RPBE. On average rev-vdW-DF2 put the 7 from the gas 0.56 eV (77%) too low, the 5 splittings on the surface 0.29 eV (31%) too low and the 3 recombinations 0.28 eV (22%) too high. In rev-vdW-DF2, 29 differences between them of over 0.2 eV (0.87 on average) were 58% off, and 86% had the right sign. So rev-vdW-DF2 missed our pass mark (0.2 eV and 25%, with differences under 50% off and 85% right in sign). RPBE met it. Trends between faces are barely tested. No measured case had a halogen, a precursor or a large ligand, or was on Mo or a silicide.", "In all 26 whole reactions that were checked against tabulated enthalpies (of metal halides, carbonyls and RuO₄), all four methods put the way from the gaseous precursor to the film too far uphill, by a mean 1.6 to 1.9 eV a molecule (47% to 57% of the mean size). Their spread doesn't show this error, and how it's shared among the steps is unknown.", "A random 162 steps were searched again on PET-MAD alone, about three times as hard and from another seed. In rev-vdW-DF2 its top was over 0.1 eV lower (about 14% of a typical barrier) in 24, and that much higher in 11. Only 10 of the lower ones were converged saddles that lead to the products, and those were at most 0.5 eV lower.", "As a test of the program alone, VASP made r²SCAN+rVV10 single points on the same structures for 1099 steps of smaller fragments without spin. Its barriers differed from our DFT code's by a mean 0.004 eV (0.6% of their mean size), and by at most 0.03."], "outcome": "The top is a saddle that was converged on DFT's forces, with a negative curvature along its mode. DFT relaxations from its two sides gave the structures before and after it. Those could stop at 0.05 eV/Å, so either may be a shelf and no true minimum.", "top_above_the_reactants_eV": {"rev-vdW-DF2": 2.17, "r²SCAN+rVV10": 2.28, "optB88-vdW": 2.18, "RPBE": 2.26, "range": "0.11 eV, 5% of their mean size (0.11 eV without RPBE)"}, "reaction_energy_eV": {"rev-vdW-DF2": 1.61, "r²SCAN+rVV10": 1.7, "optB88-vdW": 1.61, "RPBE": 1.46, "range": "0.24 eV, 15% of their mean size (0.09 eV without RPBE)", "signs": "agree"}, "rates": {"about": "By transition-state theory, at kT/h over the highest in free energy of the top and the two sides, with no tunnelling, diffusion or count of equivalent paths. Where two fragments meet, a constant is per site, and is to be multiplied by both coverages. The adsorbate's atoms vibrate harmonically on a rigid slab, with imaginary modes and those under 50 cm⁻¹ raised to that, which understates the entropy of what is loosely bound.", "°C": [200, 300, 400], "forward": {"rev-vdW-DF2_zero_point_change_to_the_top_eV": -0.05, "rev-vdW-DF2_prefactor_over_the_top_at_300_°C_per_s": "2.8e+12", "log10_rate_constant_per_s": {"rev-vdW-DF2": [-10.1, -6.2, -3.4], "r²SCAN+rVV10": [-11.3, -7.1, -4.2], "optB88-vdW": [-10.3, -6.3, -3.5], "RPBE": [-11.1, -6.9, -4.0], "range": [1.2, 0.9, 0.8], "range_without_RPBE": [1.2, 0.9, 0.8]}}, "backward": {"rev-vdW-DF2_zero_point_change_to_the_top_eV": -0.01, "rev-vdW-DF2_prefactor_over_the_top_at_300_°C_per_s": "5.7e+11", "log10_rate_constant_per_s": {"rev-vdW-DF2": [5.9, 6.9, 7.6], "r²SCAN+rVV10": [5.7, 6.8, 7.5], "optB88-vdW": [5.7, 6.8, 7.5], "RPBE": [3.4, 4.8, 5.8], "range": [2.5, 2.1, 1.8], "range_without_RPBE": [0.2, 0.1, 0.1]}}}, "in_rev-vdW-DF2": {"apart": {"Ti(CH3CH(CH3)O)(NH)*": "Ti to 1 N and 4 Ti; O to 1 Ti; N to 1 Ti", "Ti(NH)*": "Ti to 1 N and 4 Ti; N to 1 Ti", "CH3CH(CH3)O*": "O to 1 Ti"}, "along_the_path": {"before": {"eV_against_the_top_on_the_structures_mesh": -1.8, "parting_Ti1–O12_Å": 1.9, "bonded": "Ti to 1 N and 4 Ti; O to 1 Ti; N to 1 Ti"}, "top": {"eV_against_the_top_on_the_structures_mesh": 0.0, "parting_Ti1–O12_Å": 3.08, "bonded": "Ti to 1 N and 4 Ti; O to 2 Ti; N to 1 Ti"}, "after": {"eV_against_the_top_on_the_structures_mesh": -0.58, "parting_Ti1–O12_Å": 4.74, "bonded": "Ti to 1 N and 4 Ti; O to 1 Ti; N to 1 Ti"}}, "at_the_top": {"bonds_to_the_slab_Å": {"Ti1–N(s)": [1.92], "Ti1–Ti(s)": [2.73, 2.8, 3.15, 3.31], "O12–Ti(s)": [2.17, 2.38], "N13–Ti(s)": [2.06]}, "own_bonds_Å": {"C2–C6": 1.53, "C6–C8": 1.54, "C6–O12": 1.4, "Ti1–N13": 1.81}, "bader_charge_e": -0.43, "bader_charges_e": {"Ti1": 1.24, "C2": 0.02, "C6": 0.58, "C8": -0.04, "O12": -1.14, "N13": -1.31}, "work_function_eV": {"clean": 3.17, "with_it": 2.93}, "d_band_centre_of_the_bonded_atoms_when_clean_eV": 0.79, "largest_move_of_a_slab_atom_Å": 0.2, "wavenumbers_cm-1": "55i 66 72 87 120 131 153 179 231 264 297 304 356 362 381 449 490 518 732 810 878 912 952 1094 1104 1145 1270 1286 1312 1348 1421 1432 1438 1473 2732 2791 2887 2927 2992 3001 3002 3423", "structure_Å": "Ti1 0.00 0.00 1.95; C2 -4.35 0.40 3.79; H3 -4.68 -0.23 4.63; H4 -3.84 1.29 4.19; H5 -5.24 0.74 3.25; C6 -3.42 -0.35 2.84; H7 -3.97 -1.25 2.46; C8 -2.15 -0.84 3.54; H9 -1.59 -1.50 2.84; H10 -2.34 -1.45 4.44; H11 -1.56 0.04 3.86; O12 -3.03 0.48 1.77; N13 0.06 1.80 2.09; H14 -0.01 2.59 2.74; Ti(s) 0.00 2.05 0.04; Ti(s) 2.58 0.32 -0.10; Ti(s) -1.81 -0.45 -0.04; Ti(s) 0.86 -2.22 -0.10; N(s) 0.39 -0.09 0.07; Ti(s) -4.11 1.13 0.01"}}, "run_times": ["a search for a fragment's poses with the learned potential PET-MAD (110 atoms): 885 s on 16 vCPUs (Intel Xeon).", "a search for a step's saddles with the learned potential PET-MAD (110 atoms): 2,450 s on 16 vCPUs (AMD EPYC).", "rev-vdW-DF2 search for a saddle and its ends in our DFT code, with the learned potential PET-MAD choosing the steps, 2 runs (110 atoms): 2,727 to 3,130 s each on 16 vCPUs (AMD EPYC, Intel Xeon).", "rev-vdW-DF2 relaxation of a slab in our DFT code (96 atoms): 72 s on 16 vCPUs (Intel Xeon).", "rev-vdW-DF2 single point on a slab in our DFT code, with a search for lower electronic states, 3 runs (96 to 110 atoms): 53 to 500 s each on 16 vCPUs (AMD EPYC, Intel Xeon).", "r²SCAN+rVV10 single point on a slab in our DFT code, with a search for lower electronic states, 2 runs (96 to 110 atoms): 141 to 203 s each on 16 vCPUs (AMD EPYC).", "optB88-vdW single point on a slab in our DFT code, with a search for lower electronic states, 2 runs (96 to 110 atoms): 53 to 77 s each on 16 vCPUs (AMD EPYC).", "RPBE single point on a slab in our DFT code, with a search for lower electronic states, 2 runs (96 to 110 atoms): 65 to 125 s each on 16 vCPUs (AMD EPYC, Intel Xeon).", "searches for saddles and their ends with a learned potential, and not DFT (110 atoms): 29 s on one shared H100.", "rev-vdW-DF2 force constants of an adsorbate by finite differences in our DFT code, 3 runs (110 atoms): 572 to 2,051 s each on 16 vCPUs (AMD EPYC, Intel Xeon)."]}